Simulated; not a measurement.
{"formula": "EuGa2Al2", "space_group": "I4/mmm", "property": "magnetic ordering temperature, exchange couplings and magnons", "method": {"name": "r²SCAN+U (U = 5.4 eV on Eu) linear response, with a classical Monte Carlo", "program": "The DFT code and UppASD 6.0.2"}, "notes": ["These values belong to the calculated collinear order, which may well not be the real one, and another order would have others.", "The spins are turned slightly, with all the electrons free to relax, and the energy is mapped on E = −Σ J e·e over pairs of unit vectors, so a positive J favours parallel spins.", "The model leaves out anisotropy, which can hold a collinear order against a small gain.", "The Curie–Weiss temperature is much rougher than an ordering temperature, and can have the wrong sign where couplings compete.", "A coupling's neighbours are the number of such pairs that an atom of its first site has, on average.", "The remaining notes are on the crystal's structure and ground state.", "r²SCAN puts Eu's filled 4f levels too high, which narrows the gap of a compound of divalent Eu or closes it, and its volume can be 5% too small.", "r²SCAN can choose the wrong magnetic order in a metal."], "caution": "Some of these results are doubtful; see the notes after them.", "structure": {"cell": {"a": 4.275, "c": 10.918}, "sites": [["Eu", "2a", 0, 0, 0], ["Ga", "4e", 0, 0, 0.3861], ["Al", "4d", 0, 0.5, 0.25]], "relaxed_in": "r²SCAN", "starting_structure": "a calculated one from the Materials Project"}, "values": {"curie_temperature_K": null, "mean_field_temperature_K": null, "curie_weiss_temperature_K": 35, "model_keeps_the_order": false, "magnon_bandwidth_meV": null, "mean_spins_with_what_they_induce_μB": {"Eu": 7.1}, "chief_couplings": [{"pair": "Eu–Eu", "distance_Å": 4.28, "neighbours": 4, "J_meV": 0.7}, {"pair": "Eu–Eu", "distance_Å": 6.05, "neighbours": 4, "J_meV": 0.12}, {"pair": "Eu–Eu", "distance_Å": 6.24, "neighbours": 8, "J_meV": 0.68}, {"pair": "Eu–Eu", "distance_Å": 8.55, "neighbours": 4, "J_meV": 0.2}, {"pair": "Eu–Eu", "distance_Å": 8.69, "neighbours": 16, "J_meV": 0.15}, {"pair": "Eu–Eu", "distance_Å": 10.59, "neighbours": 8, "J_meV": -0.45}, {"pair": "Eu–Eu", "distance_Å": 11.73, "neighbours": 8, "J_meV": 0.21}]}, "measured": ["The measured magnetic order is antiferromagnetic, in a cycloidal pattern, at 1.5 K, by neutron diffraction, on a powder (Vibhakar et al., arXiv:2304.07903, 2023).", "The measured Néel temperature is 19.5 K, by neutron diffraction, on a single crystal (Moya et al., arXiv:2110.11935, 2021).", "A real order can be non-collinear, or repeat over a longer distance than any of the few arrangements that are calculated."], "ground_state": {"method": "r²SCAN", "program": "dft", "energy_above_hull_meV_per_atom": 0, "magnetic_order": "ferromagnetic"}, "notes_on_the_results": {"notes": ["Europium's couplings are weak, so they can be sensitive to the PAW data, to the U, and to the orbitals on which that acts, which here are orthogonalised pseudo-atomic ones.", "In this calculation it is a metal.", "All of one atom's couplings add up to: Eu +9.08 meV. The model fades them out between 12 and 24 Å, and each sum is of the faded ones, though the chief couplings are given whole.", "Cooled in UppASD, the model ends in a spiral with a period of about 26 Å, 0.69 meV per spin below this order. That gain is 13.1% of the cooled state's energy. In that state the Eu–Eu pairs at 8.69 Å that are parallel in this order have a mean cosine of +0.44, and the Eu–Eu pairs at 10.59 Å that are parallel in this order have a mean cosine of 0.00.", "In a classical Monte Carlo (UppASD) the cooled state orders at 31 K, against 40 K in mean field. Since that state isn't the collinear order that was calculated, neither of its temperatures is given as a value. Couplings from small turns may not hold so far from the calculated order, so they suggest only that turning some spins would lower it.", "The response is on a k-mesh of 864 points, with a smearing of 0.1 eV.", "A metal's distant couplings converge slowly. In our test on 142 metals of up to 16 atoms, by the force theorem, a k-mesh 1.5 times as fine, with the couplings faded out by 36 Å, changed the mean-field temperature by a median 1%. It changed those stiffnesses and magnon speeds that we would give as values by a median 3%, and one in ten by over 14%, and it reversed the order's stability against small turns in 9 of the metals."]}, "run_times": {"this_property": ["r²SCAN+U single point (5 atoms, 147 k-points, spin-polarised, light settings): 7 s on 4 vCPUs (AMD EPYC).", "r²SCAN+U single point with exchange couplings (5 atoms, 864 k-points, spin-polarised): 12 min on 4 vCPUs (Intel Xeon).", "UppASD, classical Heisenberg Monte Carlo temperature scan with the model's ground state (1 spin and 278 couplings per cell, supercells of some thousands of spins): 3.6 min on 2 vCPUs (AMD EPYC).", "Together these used 55 vCPU-minutes."]}}